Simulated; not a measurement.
{"formula": "Ca2SiB2O7", "space_group": "P-42_1m", "property": "point defect", "of": {"defect": "N on O's site", "site": ["O", "8f", 0.0788, 0.1763, 0.813]}, "method": {"name": "r²SCAN supercell at one k-point, searched from several starting structures in PBEsol, relaxed in VASP, given its energies by single points in our DFT code, corrected for its size, and set against HSE06's band edges", "program": "VASP 6.6.1 for the supercells' structures, with our DFT code for their energies, our DFT code for the band edges and the permittivity, and pydefect 0.10.1 for the correction", "known_error": "Twenty-four acceptors' levels were 0.26 eV from measured ones on average, and mostly too deep; formation energies were 0.5 eV off for Schottky and Frenkel pairs, nearly all in halides, and a like calculation of neutral oxygen vacancies was 0.8 eV off. All those tests but the oxygen vacancies' had VASP's energies for the supercells, and not our DFT code's. The cells weren't relaxed again in our DFT code, which would usually change the energies only slightly. A capture's relaxation and emission peak are more sensitive to that."}, "notes": ["The remaining notes are on the crystal's structure and ground state.", "The gap in r²SCAN is typically 20 to 30% too narrow, by our tests."], "caution": "Some of these results are doubtful; see the notes after them.", "structure": {"cell": {"a": 7.103, "c": 4.806}, "sites": [["Ca", "4e", 0.1604, 0.6604, 0.4895], ["Si", "2a", 0, 0, 0], ["B", "4e", 0.3671, 0.8671, 0.0381], ["O", "2c", 0, 0.5, 0.8413], ["O", "4e", 0.3559, 0.8559, 0.7513], ["O", "8f", 0.0788, 0.1763, 0.813]], "relaxed_in": "r²SCAN", "starting_structure": "a measured one from the Crystallography Open Database"}, "values": {"host_band_gap_eV": 7.72, "stable_charges": null, "transition_levels": [{"charges": "+2/+1", "above_valence_band_eV": null, "below_conduction_band_eV": null}, {"charges": "+1/0", "above_valence_band_eV": null, "below_conduction_band_eV": null}, {"charges": "0/-1", "above_valence_band_eV": 2.58, "below_conduction_band_eV": 5.14}], "formation_energy_with_fermi_level_at_valence_band_top_eV": {"+2": null, "+1": null, "0": 2.82, "-1": 5.4}, "formation_energy_with_fermi_level_in_mid_gap_eV": 1.54, "growth_for_these_energies": {"favours_the_defect": "most", "chemical_potentials_from_elements_at_0_K_eV": {"N": -1.03, "O": -3.35}, "in_equilibrium_with": ["N₂ gas at 1000 K and 1 bar", "solid CaSiO₃ from the Materials Project", "solid BN from the Materials Project", "solid Ca₂B₂O₅ from the Materials Project"]}, "unpaired_electrons": {"+2": null, "+1": null, "0": 1, "-1": 0}, "capture_of_a_carrier": {"charge_before": 0, "captures": "electron", "zero_phonon_line_eV": 5.14, "relaxation_energy_eV": 1.33, "mean_phonon_energy_meV": 95, "huang_rhys_factor": 14.1, "classical_barrier_to_nonradiative_capture_eV": 2.72, "emission_peak_if_radiative_eV": 3.81, "emission_width_at_300_K_eV": 0.86}}, "ground_state": {"method": "r²SCAN", "program": "our DFT code", "energy_above_hull_meV_per_atom": 0, "magnetic_order": "none"}, "notes_on_the_results": {"notes": ["Charges from +3 to −1 were calculated, in a supercell of 96 atoms whose images lie 10.0 Å apart. There, at one mean-value k-point, away from Γ, VASP relaxed 18 defect structures with PBEsol, and then, with r²SCAN, the best at each charge that the defect held. A relaxation stops, often at its first step in the second functional, once it is predicted to gain under 4 meV more in the first or 8 meV in the second, and that gain is counted. One that runs out of steps may have up to 50 meV left. The size correction (after Kumagai and Oba) uses a static permittivity of 7.6 to 9.4 by axis. Of three sites it is on the one that is lowest at a charge of −1, by 0.53 and 1.23 eV in PBEsol. Its other charges were started only there, and on another site its levels may differ.", "Aligned by the mean electrostatic potential, HSE06's valence-band top lies 0.83 eV below r²SCAN's, and its conduction-band bottom 0.28 eV above r²SCAN's, whose gap is 6.62 eV with the supercell's settings. Unless it is said below, a deep level stays put while those edges move, so its depth changes by that edge's shift.", "The formation energies and levels are from single points in our DFT code with r²SCAN, at the same k-point, on the structures that VASP relaxed: the perfect cell's and the defect's at charges of +3, +2, +1, 0 and −1. The elements' energies are our DFT code's too, as the chemical potentials are. The structures, the spins, the orbitals that decide which states count and the relaxation that follows a capture are VASP's. So are r²SCAN's own gap and band edges above, and the energy by which the perfect crystal traps a carrier, which therefore compares only roughly with the energies here.", "At a charge of −1, it has 1 B at 1.50 Å, 1 Si at 1.64 Å and 1 Ca at 2.31 Å, where O had 1 B at 1.58 Å, 1 Si at 1.64 Å and 1 Ca at 2.36 Å. At a charge of 0, with one unpaired electron and 71% of the atoms' spin on one N, it has 1 B at 1.56 Å, 1 Si at 1.71 Å and 1 Ca at 2.39 Å, where O had 1 B at 1.58 Å, 1 Si at 1.64 Å and 1 Ca at 2.36 Å. At a charge of +1, with two unpaired electrons and 57% of the atoms' spin on one N, it has 1 B at 1.59 Å, 1 Si at 1.76 Å and 1 Ca at 2.49 Å, where O had 1 B at 1.58 Å, 1 Si at 1.64 Å and 1 Ca at 2.36 Å. At a charge of +2, with one unpaired electron and 77% of the atoms' spin on one N and one O, it has 1 O at 1.39 Å, 1 B at 1.58 Å, 1 Si at 1.81 Å and 1 Ca at 2.51 Å, where O had 1 B at 1.58 Å, 1 Si at 1.64 Å and 1 Ca at 2.36 Å, and one O atom has moved 1.0 Å towards the defect's site.", "At a charge of 0 the defect can capture an electron from the conduction-band bottom, which frees 5.14 eV. The atoms then move, by 1.6 amu^½ Å in mass-weighted distance, and give 1.33 eV to phonons, so the emission peaks at 3.81 eV. Of that relaxation, 0.43 eV is the correction for the cell's size, mostly for the ions' polarisation beyond it. The motion and its forces are only those within the cell. By the forces that set off that motion, the phonons' mean energy is 95 meV, and so the Huang–Rhys factor is 14. That makes the band 0.84 eV wide at half its height in the cold, and 0.86 eV at 300 K. The two states' parabolas cross 2.7 eV up, which is the classical barrier to capture without light. Any error in HSE06's gap passes into these energies. Stiff modes rule the phonons' mean energy, so the Huang–Rhys factor is a lower bound. In our tests in GaN, this method's emission peaks were 0.15 to 0.9 eV too low.", "The spin isn't settled, since with no unpaired electrons the charge of +1 lies only about 0.07 eV higher than with two.", "N₂ and O₂ are taken as no richer than at 1000 K and 1 bar, and all else is at 0 K. With the Fermi level less than 2.32 eV below the conduction-band bottom its energy is below zero, so it would form until it had pushed the Fermi level back.", "By this method, the last hole at a charge of +2 and +1 is bound hardly more deeply, if at all, than one that traps itself in the perfect crystal, which gains 1.10 eV with its self-interaction avoided. So it may belong or pass to the host, and those charges may not be stable. Each charge's spin was chosen at a k-point that splits degenerate levels, and in PBEsol unless another came close there, so a higher one may be the true one. Only the nearest neighbours are listed, so longer bonds may be left out. HSE06 often makes so wide a gap too narrow, by a few tenths of an eV or, in the widest, by over 2 eV, so levels may lie further from one edge or both than is given, and one just inside the true gap may be missed. The edges' error also passes into the formation energies of charged states, and of those with a shallow or localised carrier.", "With two or more holes, this defect may have a lower structure than the search found, since the atoms around it can then bond or move in more ways than were tried. So the values that this is likeliest to change aren't given, and the others are for the structures that were found."]}, "run_times": {"this_property": ["Our DFT code, r²SCAN single point (24 atoms, 48 k-points): 16 s on 4 vCPUs (Intel Xeon).", "Our DFT code, HSE06 single point with band energies (24 atoms, 36 k-points, bands at 1 k-point): 24 s on 16 vCPUs (AMD EPYC).", "Our DFT code, r²SCAN single point with band energies (24 atoms, 108 k-points, bands at 4 k-points): 21 s on 4 vCPUs (Intel Xeon).", "Our DFT code, r²SCAN DFPT Γ-point phonons, permittivity and Born charges with their ground state (24 atoms, 48 k-points, further k-points of its own for the field's response): 52 s on 16 vCPUs (AMD EPYC).", "pydefect, finite-size charge corrections, 22 runs: 1 to 3 s each on 4 vCPUs (AMD EPYC), summing to 29 s.", "Our DFT code, r²SCAN single point, 6 runs (96 atoms, 1 k-point): from 25 s to 58 s (spin-polarised) on 4 vCPUs (Intel Xeon), summing to 4.2 min.", "Its runs, timed or not, include those on the perfect crystal, and any on an element, but not those behind its hull of competing phases."]}}